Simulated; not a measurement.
{"formula": "Sr2Ru2As2N", "space_group": "C2/m", "property": "plasma frequency and Fermi velocity", "method": {"name": "r²SCAN", "program": "The DFT code and BoltzTraP2 26.3.1", "known_error": "In our tests on 28 metals, its plasma frequencies missed the measured ones by 13% in the median and were mostly too high, most of all in the magnets Fe and FeSn, at 1.7 and 2.6 times the measured."}, "notes": ["BoltzTraP2 interpolated the bands from 3120 irreducible k-points. The sums over the Fermi surface are at 300 K, without spin–orbit coupling. The plasma frequency is Drude's, unscreened. All electrons are taken to have one mean free path λ, which isn't calculated. Correlations that make electrons heavier are left out."], "structure": {"cell": {"a": 11.493, "b": 4.018, "c": 7.217, "beta": 123.75}, "sites": [["Sr", "4i", 0.4411, 0, 0.6969], ["Ru", "4i", 0.1826, 0, 0.0639], ["As", "4i", 0.1851, 0, 0.728], ["N", "2a", 0, 0, 0]], "relaxed_in": "r²SCAN", "starting_structure": "a calculated one from the Alexandria database"}, "values": {"plasma_frequency_eV": 2.67, "rms_fermi_velocity_1e5_m_per_s": 3.51, "resistivity_times_mean_free_path_1e-16_ohm_m2": 26.3, "lowest_plasma_frequency_eV": 1.39, "highest_plasma_frequency_eV": 3.19, "resistivity_times_mean_free_path_along_best_axis_1e-16_ohm_m2": 18.5, "resistivity_times_mean_free_path_along_worst_axis_1e-16_ohm_m2": 76.8}, "ground_state": {"method": "r²SCAN", "program": "dft", "energy_above_hull_meV_per_atom": 0, "magnetic_order": "none"}, "notes_on_the_results": {"notes": ["The plasma frequency is 3.19 eV at 7° from the normal to the bc plane, 3.05 along b and 1.39 at 7° from c, with a root mean square of 2.67. On their own k-mesh, these sums have 0.44 states per eV and atom at the Fermi level.", "The resistivity times λ is 18.5 × 10⁻¹⁶ Ω m² at 9° from the normal to the bc plane, 21.3 along b and 76.8 at 9° from c, with a harmonic mean of 26.3."]}, "run_times": {"this_property": ["r²SCAN single point with band energies, 8 runs (7 atoms, 320 k-points): from 8 s (bands at 148 k-points) to 22 s (bands at 1,560 k-points) on 16 vCPUs (AMD EPYC), summing to 2.0 min.", "BoltzTraP2, band interpolation and Boltzmann transport, 4 runs (7 atoms, 5 bands): from 3 s (148 irreducible k-points) to 56 s (3,120 irreducible k-points) on 4 vCPUs (AMD EPYC), summing to 69 s.", "Together these used 36 vCPU-minutes."]}}